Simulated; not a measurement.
{"formula": "CeCo3B2", "space_group": "P6/mmm", "property": "relaxed structure and ground state", "method": {"name": "PBEsol", "program": "dft", "in_general": "The crystal is relaxed with density functional theory in a plane-wave PAW code, using PBEsol, a GGA functional, with spin. DFT starts from a learned potential's guess (PET-MAD or PET-OMat) where that lies near the starting structure, and from the starting structure too where the guess goes far. A few collinear magnetic orders are tried wherever a moment survives, and the relaxation keeps the starting symmetry unless such an order lowers it. All this is at 0 K, for perfectly ordered crystals, without zero-point energy, spin–orbit coupling, a Hubbard U or long-range dispersion forces."}, "notes": ["Ce's 4f electrons are in the valence. Functionals often place such levels poorly, and we haven't tested PBEsol on them."], "values": {"volume_Å3_per_atom": 10.67, "density_g_per_cm3": 8.78, "formation_energy_eV_per_atom": -0.541, "band_gap_eV": 0.0, "magnetic_order": "none"}, "structure": {"cell": {"a": 4.973, "c": 2.988}, "sites": [["Ce", "1a", 0, 0, 0], ["Co", "3g", 0.5, 0, 0.5], ["B", "2c", "1/3", "2/3", 0]], "relaxed_in": "PBEsol", "starting_structure": "a measured one from the Crystallography Open Database", "before_relaxation": {"space_group": "P6/mmm", "cell": {"a": 5.061, "c": 3.038}, "sites": [["Ce", "1a", 0, 0, 0], ["Co", "3g", 0.5, 0, 0.5], ["B", "2c", "1/3", "2/3", 0]]}}, "measured": ["Measured at an unlisted temperature: a = 5.061 Å and c = 3.038 Å (Monatshefte für Chemie 104, 1623, 1973; COD 1510931). The relaxed volume is 5.0% smaller."], "notes_on_the_results": {"notes": ["Relaxed CeCo₃B₂: space group P6/mmm, 6 atoms in the primitive cell, 10.67 Å³ per atom, 8.78 g/cm³", "Neighbours: Ce has 6 B at 2.87 Å, 12 Co at 2.90 Å and 2 Ce at 2.99 Å. Co has 4 B at 2.07 Å, 4 Co at 2.49 Å and 4 Ce at 2.90 Å. B has 6 Co at 2.07 Å and 3 Ce at 2.87 Å [BCo₆Ce₃ tricapped trigonal prism].", "Formation energy: −0.541 eV per atom, from fcc Ce (space group Fm-3m), ferromagnetic hcp Co (space group P6_3/mmc) and α-rhombohedral B (space group R-3m).", "Magnetism: no moments. No lower state came from starting with parallel or opposed spins.", "Band gap (PBEsol): none, so it is a metal. The density of states at the Fermi level, averaged over about 0.1 eV, is 0.44 per eV per atom."]}, "run_times": {"this_calculation": ["PBEsol single point, 15 runs: from 2 s (6 atoms, 588 k-points, light settings) to 2.0 min (12 atoms, 294 k-points, spin-polarised, light settings) on 4 vCPUs, summing to 8.6 min.", "PBEsol relaxation, 2 runs (6 atoms): 9 s (768 k-points, 5 steps) and 11 s (1,700 k-points, 4 steps) on 4 vCPUs (AMD EPYC).", "PBEsol single point with band energies (6 atoms, 832 k-points, bands at 272 k-points): 10 s on 4 vCPUs (AMD EPYC).", "Together these used 36 vCPU-minutes."]}}